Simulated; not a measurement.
{"formula": "Co5Ni2Rh", "space_group": "Pmmn", "property": "magnetocrystalline anisotropy and orbital moments", "method": {"name": "r²SCAN with spin–orbit coupling, in the projected form, by second variation, summed by tetrahedra, without the spins' canting", "program": "dft", "known_error": "On 20 ferromagnetic metals in our tests, given their measured structures and orders, it had the measured easy direction for 16 and the anisotropy constant within a factor of two for 10, but another order can reverse its sign. r²SCAN has no unique form for spins that can tilt. On 60 random magnets with small cells, in the DFT code but with smearing, older PAW data and coarser k-meshes, the spin–orbit part in its multicollinear form, which we trust less, differed from the projected form's by a median of 21%, and had the other sign for 6."}, "notes": ["The anisotropy field is 2K/M, the magnetic hardness is √(K/μ₀M²), and the bound on the energy product is for a coercivity as large as that field.", "The anisotropy is for 0 K, and includes the dipolar energy. We haven't tested the orbital moments against measurements.", "An element's sites are numbered as they come in the structure.", "The remaining notes are on the crystal's structure and ground state.", "r²SCAN puts the magnetic metals Cr, Fe and Co too low in energy beside many of their compounds, so one that has been made can seem unstable, most of all where that element is among its competing phases.", "r²SCAN can give a metal moments that are too large, or that the real one lacks, and can choose the wrong order."], "caution": "The crystal's structure or ground state is in some doubt; see the notes after the results.", "structure": {"origin_choice": 2, "cell": {"a": 4.061, "b": 10.089, "c": 4.337}, "sites": [["Co", "2a", 0.25, 0.25, 0.1831], ["Co", "4e", 0.25, 0.0037, 0.1652], ["Co", "4e", 0.25, 0.1192, 0.6665], ["Ni", "4e", 0.25, 0.6234, 0.6664], ["Rh", "2b", 0.25, 0.75, 0.1654]], "relaxed_in": "r²SCAN", "starting_structure": "a calculated one from the Alexandria database"}, "values": {"anisotropy_constant_MJ_per_m3": 0.26, "anisotropy_energy_meV_per_magnetic_atom": 0.021, "easy_axis": "a", "hard_axis": "b", "direction_is_clear_of_the_k_point_error": true, "anisotropy_field_T": 0.43, "magnetic_hardness_parameter": 0.38, "bound_on_the_energy_product_kJ_per_m3": 374, "spin_magnetisation_T": 1.52, "orbital_moments_μB": {"spins along a": {"Co1": 0.091, "Co2": 0.078, "Co3": 0.081, "Ni": 0.045, "Rh": 0.054}, "spins along c": {"Co1": 0.079, "Co2": 0.079, "Co3": 0.075, "Ni": 0.043, "Rh": 0.059}}}, "ground_state": {"method": "r²SCAN", "program": "dft", "energy_above_hull_meV_per_atom": 11, "magnetic_order": "ferromagnetic"}, "notes_on_the_results": {"notes": ["Spin–orbit coupling is added to the collinear state by second variation. In r²SCAN the spin moments within atomic spheres are Co1 2.06, Co2 1.99, Co3 2.00, Ni 0.80, Rh 0.88 μB. The magnetic atoms are taken to be those of Co1, Co2, Co3 and Ni.", "The easiest direction is a. Spins along c cost 0.0207 meV per magnetic atom more, and along b, the hardest, 0.0310. The barrier between the first two is K = 0.261 MJ/m³, to within about 0.024 from the k-points and how they are summed.", "In meV per magnetic atom, the energy along c less that along a is made of +0.0274 from spin–orbit coupling in second variation with smearing, −0.0027 from removing the smearing and −0.0041 from the dipolar fields between the atoms (without a sample's shape). Half the change in each element's spin–orbit energy is Co +0.0075, Ni +0.0539, Rh −0.0349. That splits what two elements cause together equally between them, and would add up to the first part if second order were exact.", "Orbital moments are means over a site's atoms, projected on orthogonalised (Löwdin) atomic orbitals, in second variation, and positive where parallel to the atom's spin.", "The dipolar part is summed over the spin density of the run without spin–orbit coupling. It leaves out each atom's field on itself, taking an atom to be all the points that lie nearest to it. With touching spheres as the atoms, it would be −0.0039 meV per magnetic atom, in place of −0.0041.", "In its projected form, r²SCAN sees the spin density only along the direction that is being tested, so a tilt of the spins away from that direction has no exchange field. Symmetry lets the spins cant when they lie along some of these directions. The projected form leaves out the energy of that canting, which can exceed the whole anisotropy, and reverse its sign.", "The finest k-mesh has 2,016 points. The directions' energies are summed on it by tetrahedra, which have no smearing but converge more slowly with the k-mesh. The density, the spin and orbital moments and the elements' shares have a Gaussian smearing of 0.1 eV. The PAW data and the cutoff, of 561 eV, are the defaults of the DFT code.", "The remaining notes are on the crystal's structure and ground state.", "The ground state leaves out spin–orbit coupling, which is strong on Rh, and can change or remove the moments, and with them the order and any gap."]}, "run_times": {"this_property": ["r²SCAN single point (16 atoms, 252 k-points, spin-polarised): 35 s on 8 vCPUs (Intel Xeon).", "NumPy and SciPy, dipolar sum over the spin density: 6 s on 8 vCPUs (Intel Xeon).", "r²SCAN single point with force-theorem magnetic anisotropy, continued from the converged state (16 atoms, 252 k-points, 2,016-point k-mesh for the non-self-consistent bands, spin-polarised): 6.2 min on 8 vCPUs (Intel Xeon).", "Together these used 55 vCPU-minutes."]}}